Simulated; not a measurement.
{"formula": "CaPd6Au2", "space_group": "P4_2/mnm", "property": "electric field gradients and quadrupole couplings", "method": {"name": "r²SCAN", "program": "our DFT code", "known_error": "These runs use's own PAW data, which differ from the ground state's."}, "notes": ["The gradients are for atoms at rest. Vzz is the tensor's principal value of largest size. A coupling is the size of eQVzz/h, for the isotope's tabulated quadrupole moment Q (Stone, IAEA, INDC(NDS)-0833, 2021). A site's number counts its element's sites in the structure's order.", "Spin–orbit coupling is left out, which can move the gradients at and beside Au. In our tests it moved some heavy elements' by next to nothing, and Bi's in Bi₂Se₃ by over half."], "caution": "Some of these results are doubtful; see the notes after them.", "structure": {"cell": {"a": 8.508, "c": 4.077}, "sites": [["Ca", "2a", 0, 0, 0], ["Pd", "4f", 0.3317, 0.3317, 0], ["Pd", "8i", 0.0032, 0.3376, 0], ["Au", "4g", 0.3256, 0.6744, 0]], "relaxed_in": "r²SCAN", "starting_structure": "a calculated one from the Alexandria database"}, "values": {"sites": {"Ca": {"Vzz_1e21_V_per_m2": 0.66, "asymmetry": 0.06, "isotope": "43Ca", "quadrupole_coupling_size_MHz": 0.653, "highest_NQR_line_MHz": 0.14}, "Pd1": {"Vzz_1e21_V_per_m2": -2.15, "asymmetry": 0.22, "isotope": "105Pd", "quadrupole_coupling_size_MHz": 34.3, "highest_NQR_line_MHz": 10.2}, "Pd2": {"Vzz_1e21_V_per_m2": 2.17, "asymmetry": 0.68, "isotope": "105Pd", "quadrupole_coupling_size_MHz": 34.7, "highest_NQR_line_MHz": 9.67}, "Au": {"Vzz_1e21_V_per_m2": -8.15, "asymmetry": 0.3, "Vzz_axis": "at right angles to c", "isotope": "197Au", "quadrupole_coupling_size_MHz": 108, "highest_NQR_line_MHz": 54.7}}}, "ground_state": {"method": "r²SCAN", "program": "our DFT code", "energy_above_hull_meV_per_atom": 15, "magnetic_order": "none"}, "notes_on_the_results": {"notes": ["By Löwdin's projections in our DFT code, Au's d orbitals hold 9.70 electrons, and dxy + dx²−y² − (dxz + dyz)/2 − dz² is 0.00, with z along the axis of Vzz. These counts move charge from anions to cations, so they compare only between sites with like neighbours, and to about 0.03 electron. A positive imbalance makes Vzz more positive, but uneven p orbitals, which aren't counted, often outweigh it.", "The gradient at Pd1 and Pd2 is what is left of large parts that cancel. In our repeats of gradients over 0.3 × 10²¹ V/m² that passed our other checks, our DFT code's and VASP's sizes differed by over a quarter at 3 of 36 sites of Pd.", "The gradient at Au is less sure than the known error says. Those of linear gold(I) were 11 to 38% too small, and those of square-planar gold(III) up to 1.9 mm/s off, most of all where the measured one is near zero.", "At Ca, Pd1 and Pd2, a coarser mesh of k-points may change the gradient by up to a quarter, or by 0.04 × 10²¹ V/m² where it is small."]}, "run_times": {"this_property": ["Our DFT code, r²SCAN single point with electric field gradients (18 atoms, 648 k-points): 78 s on 4 vCPUs (Intel Xeon).", "Our DFT code, r²SCAN single point with electric field gradients on a coarser k-mesh as a check (18 atoms, 300 k-points): 2.0 min on 4 vCPUs (Intel Xeon).", "Our DFT code, r²SCAN single point (18 atoms, 300 k-points): 98 s on 4 vCPUs (Intel Xeon).", "Together these used 20 vCPU-minutes."]}}